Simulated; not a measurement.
{"formula": "Ag7Zn2Sn2", "space_group": "Cm", "property": "electric field gradients and quadrupole couplings", "method": {"name": "r²SCAN", "program": "dft", "known_error": "In our tests on 74 crystals, 83 quadrupole couplings of various elements lay typically 10% from the measured ones, and within 25% four times in five, though small ones can be far off."}, "notes": ["The gradients are for atoms at rest. Vzz is the tensor's principal value of largest size. A coupling is the size of eQVzz/h, for the isotope's tabulated quadrupole moment Q (Stone, IAEA, INDC(NDS)-0833, 2021). A site's number counts its element's sites in the structure's order.", "Spin–orbit coupling is left out, which can move the gradients at and beside Sn. In our tests it moved some heavy elements' by next to nothing, and Bi's in Bi₂Se₃ by over half.", "The remaining notes are on the crystal's structure and ground state.", "r²SCAN puts grey tin, the reference for Sn, about 0.1 eV per atom too far below white tin, the metal (against the real difference in Mehl et al., arXiv:2010.07168). So a metal's formation energy can be about 0.1 eV too high for each Sn atom, as our fit to measured intermetallics also finds, with a wide scatter. That changes its energy above the hull only where elemental Sn is a competing phase."], "caution": "Some of these results are doubtful; see the notes after them.", "structure": {"cell": {"a": 8.241, "b": 11.096, "c": 4.856, "beta": 114.74}, "sites": [["Ag", "2a", 0, 0, 0], ["Ag", "4b", 0.0064, 0.1358, 0.5137], ["Ag", "4b", 0.1256, 0.3711, 0.2654], ["Ag", "4b", 0.3162, 0.1285, 0.3885], ["Zn", "2a", 0.3116, 0, 0.8821], ["Zn", "2a", 0.612, 0, 0.7697], ["Sn", "4b", 0.3111, 0.2778, 0.8884]], "relaxed_in": "r²SCAN", "starting_structure": "a calculated one from the Alexandria database"}, "values": {"sites": {"Ag1": {"Vzz_1e21_V_per_m2": 1.5, "asymmetry": 0.3}, "Ag2": {"Vzz_1e21_V_per_m2": 2.08, "asymmetry": 0.3}, "Ag3": {"Vzz_1e21_V_per_m2": 2.43, "asymmetry": 0.48}, "Ag4": {"Vzz_1e21_V_per_m2": 3.72, "asymmetry": 0.28}, "Zn1": {"Vzz_1e21_V_per_m2": 2.11, "asymmetry": 0.55, "Vzz_axis": "along b", "isotope": "67Zn", "quadrupole_coupling_size_MHz": 6.22, "highest_NQR_line_MHz": 1.77}, "Zn2": {"Vzz_1e21_V_per_m2": -0.73, "asymmetry": 0.15, "Vzz_axis": "at 33° to its shortest bond (to Zn)", "isotope": "67Zn", "quadrupole_coupling_size_MHz": 2.14, "highest_NQR_line_MHz": 0.64}, "Sn": {"Vzz_1e21_V_per_m2": 7.8, "asymmetry": 0.39}}}, "ground_state": {"method": "r²SCAN", "program": "dft", "energy_above_hull_meV_per_atom": 83, "magnetic_order": "none"}, "notes_on_the_results": {"notes": ["At Zn2, a coarser mesh of k-points changes the gradient by 12%.", "At Ag1, Ag2, Ag3, Ag4 and Sn, a coarser mesh of k-points may change the gradient by up to a quarter, or by 0.04 × 10²¹ V/m² where it is small."]}, "run_times": {"this_property": ["r²SCAN single point with electric field gradients, 2 runs (11 atoms): 24 s (490 k-points) and 62 s (1,053 k-points) on 16 vCPUs (Intel Xeon)."]}}